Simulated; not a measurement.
{"formula": "SrCaSn6", "space_group": "P-6m2", "property": "orbital make-up of the electronic states", "method": {"name": "r²SCAN, with Löwdin's projections of the states", "program": "our DFT code", "known_error": "In our tests on 61 crystals, our DFT code and VASP agreed within 0.05 eV on a centre and 1 point on a share nine times in ten, but another choice of orbitals often changes a share by 10 to 60% of itself, and typically moves a centre by 0.1 eV, or by 0.3 for an early metal's d and 0.7 for a metal's p."}, "notes": ["Our DFT code projects the states on free atoms' orbitals, made orthogonal by Löwdin's method, and our own script averages over energy, so counts and shares are approximate.", "A shell's centre is the mean energy of the middle 80% of its filled states, over all its element's atoms, and its marks are the means around their 10% and 90% points. Its count includes its share of the bonds, so a formally empty shell has one too.", "Energies are from the Fermi level, and states are counted down to −17 eV. A shell may have gaps between its marks, so its centre is a mean and needn't be a level. Weight in a distant band can pull a mark far out, and the centre too.", "Densities of states are of both spins, and are converged to about 5%, except beside narrow peaks and in dips. Those at the Fermi level are averaged over about 0.1 eV, so beside a steep edge they take in its tail.", "The rest of the states lies in shells that aren't named, such as most elements' outer s, or in no orbital, as between the atoms. Most metals' empty p shells aren't projected on, so their neighbours' counts and shares take in part of that weight.", "The empty d shells of Sr and Ca are projected on for the shares, and not for the counts.", "The d shells of Sr and Ca are wide enough to take in part of the neighbours' states, so their weight at the Fermi level can be too high.", "These states are calculated without spin–orbit coupling, which would split Sn 5p.", "The remaining notes are on the crystal's structure and ground state.", "r²SCAN puts grey tin, the reference for Sn, about 0.1 eV per atom too far below white tin, the metal (against the real difference in Mehl et al., arXiv:2010.07168). So a metal's formation energy can be about 0.1 eV too high for each Sn atom, as our fit to measured intermetallics also finds, with a wide scatter. That changes its energy above the hull only where elemental Sn is a competing phase."], "values": {"filled_shells": {"Sn 5s": {"electrons_per_atom": 1.7, "centre_eV": -6.84, "lower_mark_eV": -9.9, "upper_mark_eV": -2.3}, "Sn 5p": {"electrons_per_atom": 2.7, "centre_eV": -2.84, "lower_mark_eV": -7.6, "upper_mark_eV": -0.6}}, "states_at_the_fermi_level_per_eV_per_atom": 0.44, "mean_states_per_eV_per_atom_in_ranges_from_the_fermi_level": {"−1.5 to 0 eV": 0.44, "−0.3 to 0 eV": 0.55, "0 to 0.3 eV": 0.4, "0 to 1.5 eV": 0.48}, "shares_at_the_fermi_level_percent": {"Sn 5p": 67, "Sn 5s": 14, "Ca 3d": 7, "Sr 4d": 7, "the rest": 4}, "states_at_the_fermi_level_per_eV_per_atom_of_its_element": {"Sr 4d": 0.26, "Ca 3d": 0.26, "Sn 5s": 0.08, "Sn 5p": 0.39}}, "structure": {"cell": {"a": 6.892, "c": 5.549}, "sites": [["Sr", "1a", 0, 0, 0], ["Ca", "1d", "1/3", "2/3", 0.5], ["Sn", "3j", 0.5143, 0.4857, 0], ["Sn", "3k", 0.8159, 0.1841, 0.5]], "relaxed_in": "r²SCAN", "starting_structure": "a calculated one from the Alexandria database"}, "ground_state": {"method": "r²SCAN", "program": "our DFT code", "energy_above_hull_meV_per_atom": 91, "magnetic_order": "none"}, "notes_on_the_results": {"notes": ["Within 1.5 eV of the Fermi level the density of states, per eV and atom and averaged over about 0.1 eV, is highest (0.61) at +1.45 eV. Within 1.5 eV of the Fermi level it is lowest (0.29) at −0.50 eV.", "The remaining notes are on the crystal's structure and ground state.", "Another structure of this formula, one built by analogy with a form of SrCaPb₆, in space group P4/mmm, lies 21 meV per atom below the crystal."]}, "run_times": {"this_property": ["Our DFT code, r²SCAN single point with density of states, 2 runs (8 atoms, 252 k-points, 1,452-point k-mesh for the density of states): 1.7 to 1.8 min each on 4 vCPUs (Intel Xeon).", "Of these, the runs added for the analysis of the shells (methods run: r²SCAN) used 7.0 vCPU-minutes.", "Of these, the runs added for the analysis of the Fermi level (methods run: r²SCAN) used 6.8 vCPU-minutes.", "A calculation may also rest on runs that weren't added for it."]}}